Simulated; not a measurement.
{"formula": "FeS2", "space_group": "Pa-3", "property": "band gap", "method": {"name": "HSE06, without phonons or spin–orbit coupling, but for the values that name the coupling", "program": "dft", "known_error": "In our tests on eight compounds of Cr, Fe, Co or Ni without moments, HSE06's gap was always wider than the measured one, by 0.5 to 2.3 eV, about as much as it lay above plain r²SCAN's."}, "notes": ["If this gap lies between the filled and the empty d levels of Fe, HSE06 may overstate it, since in pyrite it sets such levels over 1 eV farther apart than GW does (Zhang and Jiang, 2021, Front. Chem. 9, 747972).", "The remaining notes are on the crystal's structure and ground state.", "A real form can lie above another if it is made at high pressure or temperature. DFT can also misrank two forms, as r²SCAN puts rutile above anatase, and hcp Co above bcc."], "structure": {"cell": {"a": 5.403}, "sites": [["Fe", "4a", 0, 0, 0], ["S", "8c", 0.385, 0.385, 0.385]], "relaxed_in": "r²SCAN", "starting_structure": "a measured one from the Crystallography Open Database"}, "values": {"band_gap_eV": 2.23, "gap_type": "direct", "valence_top_at": "Γ", "conduction_bottom_at": "Γ", "least_direct_gap_eV": 2.23, "band_gap_with_spin_orbit_eV": 2.23}, "ground_state": {"method": "r²SCAN", "program": "dft", "energy_above_hull_meV_per_atom": 11, "band_gap_eV": 0.91, "magnetic_order": "none"}, "notes_on_the_results": {"notes": ["Spin–orbit coupling doesn't change the gap in r²SCAN on this structure, and so is taken not to change HSE06's.", "The remaining notes are on the crystal's structure and ground state.", "The crystal lies 11 meV per atom above another structure of this formula, a measured one (COD 9013067) in space group Pnnm."]}, "run_times": {"this_property": ["HSE06 single point with band energies (12 atoms, 5×5×5 k-mesh, bands at 1 k-point): 20 s on 16 vCPUs (AMD EPYC).", "r²SCAN+SOC single point with band energies (12 atoms, 5×5×5 k-mesh, with a search for the band edges over many further k-points): 8 s on 16 vCPUs (AMD EPYC).", "Together these used 7.5 vCPU-minutes.", "Of these, the runs added for a study of the band edges with spin–orbit coupling (methods run: r²SCAN+SOC) used 2.1 vCPU-minutes.", "A calculation may also rest on runs that weren't added for it."]}}